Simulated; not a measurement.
{"formula": "RbPtGe2", "space_group": "Cmcm", "property": "Bader charges", "method": {"name": "r²SCAN, with Bader's analysis of the density", "program": "our DFT code", "known_error": "In our tests on over 100 crystals, our DFT code's and VASP's mean charges of an element differed by 0.01 e in the median, and by about 0.3 e at most, in perchlorates, where our DFT code's match a calculation with all the electrons."}, "notes": ["A Bader charge is not an oxidation state: in a salt it's usually smaller, and in an alloy it also counts how the atoms share the space.", "Our own script averages the atoms' charges, and gives any maximum of the density on a bond between two like atoms of a non-metal or metalloid to those atoms.", "Electrons between the atoms, as in an electride, count as an atom's unless the density has a maximum there.", "The values leave out spin–orbit coupling."], "values": {"mean_charges_e": {"Rb": 0.75, "Pt": -1.04, "Ge": 0.15}, "mean_basin_volumes_Å3": {"Rb": 27.2, "Pt": 25.2, "Ge": 23.6}}, "structure": {"cell": {"a": 4.091, "b": 13.368, "c": 7.28}, "sites": [["Rb", "4c", 0, 0.0417, 0.25], ["Pt", "4c", 0, 0.7749, 0.25], ["Ge", "8f", 0, 0.3204, 0.0529]], "relaxed_in": "r²SCAN", "starting_structure": "a calculated one from the Alexandria database"}, "ground_state": {"method": "r²SCAN", "program": "our DFT code", "energy_above_hull_meV_per_atom": 16, "magnetic_order": "none"}, "run_times": {"this_property": ["Our DFT code, r²SCAN single point with Bader charges (8 atoms, 480 k-points): 38 s on 4 vCPUs (Intel Xeon)."]}}